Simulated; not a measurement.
{"formula": "SrSnSe2", "space_group": "Cm", "property": "quasiparticle band gap", "method": {"name": "G₀W₀ from r²SCAN, without phonons or spin–orbit coupling, but for the values that name the coupling", "program": "dft", "known_error": "In our tests on 16 semiconductors with heavy atoms, none an oxide, G₀W₀ from r²SCAN missed the measured band gap by 0.2 eV on average without spin–orbit coupling, and by 0.13 with it."}, "notes": ["For the gap with spin–orbit coupling, each band edge is moved as the coupling moves it in r²SCAN.", "The DFT code gives the quasiparticle levels, and our own scripts extrapolate them in plane waves and k-points and interpolate them onto a denser mesh of k-points.", "Coordinates of k are in the reciprocal axes of the conventional cell."], "values": {"band_gap_eV": 0.92, "gap_type": "direct", "valence_top_at": "zone-boundary point k = (0.5, 0.5, 0.5)", "conduction_bottom_at": "zone-boundary point k = (0.5, 0.5, 0.5)", "least_direct_gap_eV": 0.92, "numerical_error_eV": 0.06, "quasiparticle_weight_at_valence_top": 0.76, "quasiparticle_weight_at_conduction_bottom": 0.76, "gap_between_the_same_states_in_r²SCAN_eV": 0.57, "gap_between_the_same_states_with_bare_exchange_eV": 3.7, "band_gap_with_spin_orbit_eV": 0.86, "least_direct_gap_with_spin_orbit_eV": 0.86}, "structure": {"cell": {"a": 6.189, "b": 6.137, "c": 6.192, "beta": 89.62}, "sites": [["Sr", "2a", 0, 0, 0], ["Sn", "2a", 0.4827, 0, 0.5201], ["Se", "2a", 0.0305, 0, 0.5023], ["Se", "2a", 0.4986, 0, 0.9703]], "relaxed_in": "r²SCAN+rVV10", "starting_structure": "a calculated one from the Alexandria database"}, "ground_state": {"method": "r²SCAN+rVV10", "program": "dft", "energy_above_hull_meV_per_atom": 18, "band_gap_eV": 0.55, "band_gap_with_spin_orbit_eV": 0.52, "magnetic_order": "none"}, "notes_on_the_results": {"notes": ["G₀W₀ starts from r²SCAN without rVV10, whose gap on this structure is 0.57 eV.", "On 144 k-points, with the screening and the empty bands cut off at 100 eV, G₀W₀'s gap is an unconverged 0.76 eV. Extrapolating the mesh, from 64 and 144 points, changes that by +0.03 eV. Extrapolating the basis, by runs with harder PAW files and cutoffs of up to 260 eV on a coarser mesh, and by a remainder that is fitted to higher cutoffs in small cells, changes it by +0.13 eV. The numerical error is about ±0.06 eV, mostly from the basis."]}, "run_times": {"this_property": ["G₀W₀@r²SCAN quasiparticle energies with their ground state, 5 runs (4 atoms): from 7 s (4 k-points, 295 bands, 100 eV screening cutoff) to 52 s (64 k-points, 295 bands, 100 eV screening cutoff) on 4 vCPUs (Intel Xeon), summing to 99 s.", "G₀W₀@r²SCAN quasiparticle energies with their ground state (4 atoms, 144 k-points, 295 bands, 100 eV screening cutoff): 49 s on 16 vCPUs (Intel Xeon).", "r²SCAN+rVV10 single point with band energies, 2 runs (4 atoms, 192 k-points): 5 s (bands at 2 k-points) and 8 s (bands at 55 k-points) on 4 vCPUs (AMD EPYC).", "r²SCAN single point, 2 runs (4 atoms): 5 s (72 k-points) and 12 s (300 k-points) on 4 vCPUs (AMD EPYC).", "r²SCAN single point with band energies, 2 runs (4 atoms, 192 k-points): 8 s (bands at 7 k-points) and 16 s (bands at 242 k-points) on 4 vCPUs (AMD EPYC).", "r²SCAN+SOC single point with band energies (4 atoms, 108 k-points, with a search for the band edges over many further k-points): 9 s on 16 vCPUs (Intel Xeon).", "r²SCAN single point with band energies (4 atoms, 192 k-points, bands at 2 k-points): 5 s on 4 vCPUs (AMD EPYC).", "Together these used 26 vCPU-minutes."]}}